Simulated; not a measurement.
{"formula": "AlN", "space_group": "P6_3mc", "property": "the gap in a hybrid made for molecules, with unscreened exchange at long range", "method": {"name": "a long-range corrected hybrid, starting from the crystal as relaxed in r²SCAN", "program": "dft", "settings": {"hybrid": "CAM-B3LYP"}, "run_in": "CAM-B3LYP", "as_run": ["The DFT code calculated the crystal as relaxed in r²SCAN, with no atom moved, in CAM-B3LYP, which has 19% exact exchange at short range and 65% at long range, with parameters fitted to molecules."], "in_general": "CAM-B3LYP (Yanai et al., 2004) and LC-ωPBE (Vydrov and Scuseria, 2006) lack a crystal's screening. Spin–orbit coupling and zero-point motion are left out. Allowing for those, in our tests CAM-B3LYP's gaps were 1 to 3 eV too wide in semiconductors and main-group oxides, and LC-ωPBE's 4 to 5, reaching 5 and 7 with partly filled d shells. CAM-B3LYP was within about 1 eV in alkali halides and alkaline-earth fluorides. The DFT code gives the levels and the moments. Our own scripts find the band edges, taking levels between the k-mesh's points from a like hybrid of shorter range."}, "notes": ["The DFT code calculated the crystal as relaxed in r²SCAN, with no atom moved, in CAM-B3LYP, which has 19% exact exchange at short range and 65% at long range, with parameters fitted to molecules."], "values": {"band_gap_by_CAM-B3LYP_in_eV": 8.97}, "structure": {"cell": {"a": 3.107, "c": 4.978}, "sites": [["Al", "2b", "1/3", "2/3", 0], ["N", "2b", "1/3", "2/3", 0.3816]], "relaxed_in": "r²SCAN", "starting_structure": "a measured one from the Crystallography Open Database"}, "notes_on_the_results": {"notes": ["Band gap (CAM-B3LYP): 8.97 eV, direct, at Γ. r²SCAN's own gap is 4.88 eV, and direct."]}, "run_times": {"this_calculation": ["CAM-B3LYP single point (4 atoms, 144 k-points): 2 s on 16 vCPUs (Intel Xeon)."]}}